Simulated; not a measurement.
{"material": "amorphous SiO₂/largely crystalline HfO₂ with an oxide layer of 75% La and 25% Ac", "family": "dipole layers between amorphous silica and largely crystalline hafnia", "design": {"dopant": "Ac", "codopant": "La", "share": 75}, "added_cations_1e14_per_cm2": {"Ac": 1.81, "La": 5.44}, "method": "Learned potentials made this structure. NEP89 quenched the two films, and PET-MAD relaxed them, and then, with every mass set to 25 u, melted the middle of the stack at 5000 K, held it at 3200 K for 4.5 ps, cooled it to 1400 K in 9 ps and then to 100 K, and relaxed it. r²SCAN at 500 eV (PAW, Γ point, dipole correction) then relaxed it for up to 12 steps, towards 0.12 eV/Å. Atoms tagged 0 stayed where the potentials put them, and those tagged 2 moved as one body. The undoped stacks' and crystalline oxides' values were calculated beforehand in the DFT code, with the same PAW files. A threshold shift is the vacuum step of a blank, which is the same stack with a layer of HfO₂, less this stack's.", "check_against_measurements": "This method missed its check: for six elements, differences between mean shifts were 0.32 V off, where 0.25 was allowed and predicting no change gives 0.44. That supports a large change's direction, and not its size. The other quantities are unchecked. No measured shift was compared for Ac.", "limits": "There is no silicon channel, gate metal or fixed charge, and the layer was put at the interface by hand. The potentials have no explicit long-range electrostatics. PET-MAD's energies favour large dipoles more than r²SCAN's do, so it probably exaggerates differences between layers. The slab's free faces can set its gap. The melt's height is fixed by an assumed volume for each oxide, which the added thickness mostly repeats.", "note": "This is one small glass. Its step scatters from glass to glass by 0.6 to 1.2 V, depending on the layer, so only the mean of many is a prediction. A state's shares are as the DFT code divides it among the atoms, and another division would give other shares.", "zero_of_the_shifts": "The blank only adds HfO₂ to HfO₂, which should shift nothing, yet its vacuum step lies 0.26 ± 0.05 V from that of the stack with no layer, for an unknown cause. So the zero of these shifts is unsure by about that much, and those from the blank were mostly more negative than the measured ones.", "threshold_shift_of_all_cells_V": {"mean": -0.598, "standard_error": 0.068, "cells": 128, "mean_from_the_stack_with_no_layer": -0.333}, "r2SCAN": {"vacuum_step_hafnia_less_silica_eV": -0.371, "slab_gap_eV": 4.227, "highest_filled_state_shares": {"Si": 0.01, "O": 0.93, "Hf": 0.01, "La": 0.03, "Ac": 0.02}, "lowest_empty_state_shares": {"Si": 0.01, "O": 0.41, "Hf": 0.58, "La": 0.0, "Ac": 0.0}, "threshold_shift_V": -0.877, "largest_force_left_eV_per_angstrom": 0.117, "dopants": {"Ac": {"effective_coordination_number": 6.83, "oxygen_bond_angstrom": 2.555, "share_of_its_oxygens_on_Si": 0.38, "share_of_its_oxygens_on_Hf": 0.54}, "La": {"effective_coordination_number": 4.59, "oxygen_bond_angstrom": 2.377, "share_of_its_oxygens_on_Si": 0.55, "share_of_its_oxygens_on_Hf": 0.32}}, "Si_O_Si_bridges": 41, "oxygens_on_one_Si": 13, "O_O_bonds": 0}, "structure_from_the_learned_potentials": {"cell_angstrom": [10.5, 10.5, 30.0], "elements": "Si O O O O O O Si O Si O O Si O Si Si O O O O O O O Si O Si Si Si O Si O O Si O Si O O O Si Si O O O O O O Si Si O O O O O O Si Si O O O O O Si Si O O O O Si O Si O Si Hf O O Hf O O Hf Hf Hf O O Hf O O Hf O O O O O O Hf Hf O O Hf O O O O O O O O Hf O O Hf O O Hf Hf O O Hf O O O O O O Hf O Hf O O O Hf O O O Hf Hf Hf Hf O O O O O Hf Hf La O La O O Ac O La O O O Ac O La La La O O O O", "tags": "11101010101011101001100101010110001111101001011000011100110100110100000121111222111222112121221211121112111222122122121122212111121221212121222211111111111111111111", "positions_angstrom": [[6.811, 4.37, 12.181], [2.354, 8.15, 12.247], [10.311, 1.188, 12.198], [4.388, 4.452, 6.316], [0.071, 6.103, 13.687], [7.135, 4.186, 6.249], [2.24, 2.274, 18.949], [8.097, 5.47, 6.625], [4.748, 1.344, 12.037], [2.338, 1.19, 6.06], [6.45, 1.454, 10.041], [5.652, 2.505, 7.694], [5.711, 7.956, 9.801], [5.237, 4.901, 12.122], [10.22, 0.484, 13.734], [0.326, 8.301, 8.686], [4.429, 6.487, 14.167], [5.387, 7.601, 8.294], [7.51, 8.94, 7.227], [7.059, 6.811, 9.992], [10.096, 1.822, 14.732], [2.685, 3.723, 8.028], [7.8, 0.941, 7.818], [0.796, 2.343, 11.552], [9.202, 10.196, 5.672], [6.354, 1.404, 11.668], [0.176, 9.542, 6.003], [1.043, 4.874, 13.342], [9.549, 5.746, 5.924], [3.429, 1.227, 11.153], [9.109, 9.945, 14.307], [5.148, 8.707, 6.032], [6.307, 1.23, 8.465], [0.181, 9.492, 7.617], [2.777, 8.63, 10.809], [6.849, 2.764, 12.4], [9.422, 8.264, 9.545], [2.604, 5.166, 12.847], [7.31, 5.257, 9.337], [5.132, 10.328, 6.288], [7.604, 5.185, 13.278], [1.743, 5.409, 6.088], [5.978, 4.854, 8.53], [0.476, 3.789, 12.213], [0.517, 6.892, 7.895], [3.54, 2.01, 9.737], [5.361, 7.072, 15.451], [0.481, 6.482, 6.321], [0.49, 7.967, 5.536], [2.345, 2.781, 5.603], [3.814, 0.568, 5.743], [4.307, 7.974, 10.544], [1.644, 8.397, 9.645], [4.808, 3.92, 20.604], [2.765, 4.144, 6.458], [6.256, 7.944, 6.963], [7.527, 4.44, 10.674], [6.825, 9.091, 10.156], [8.501, 5.274, 8.2], [3.052, 10.226, 10.78], [6.557, 0.323, 5.626], [7.849, 10.387, 6.556], [4.155, 5.052, 13.361], [7.002, 0.199, 12.453], [1.267, 0.123, 5.431], [1.011, 2.39, 9.902], [5.297, 0.058, 7.914], [2.272, 2.344, 8.774], [1.971, 1.234, 7.644], [5.749, 4.013, 7.14], [7.004, 6.656, 6.345], [8.157, 8.161, 10.535], [10.092, 2.169, 24.134], [4.949, 0.501, 20.26], [7.748, 2.209, 19.012], [0.898, 5.578, 20.441], [4.261, 0.37, 15.354], [3.694, 3.918, 24.56], [2.252, 7.417, 23.039], [4.842, 5.666, 24.127], [3.425, 3.934, 18.974], [4.176, 7.43, 16.529], [4.799, 8.981, 18.581], [10.09, 5.668, 24.142], [6.092, 5.667, 22.542], [6.134, 0.416, 24.508], [1.06, 2.136, 20.481], [2.159, 4.0, 20.882], [8.942, 7.42, 24.569], [1.443, 7.662, 15.836], [8.946, 0.425, 24.569], [10.271, 0.663, 20.074], [8.943, 3.917, 24.564], [4.841, 9.164, 24.132], [1.0, 9.261, 20.338], [0.842, 9.162, 22.557], [5.059, 2.598, 18.502], [8.6, 4.115, 19.238], [7.252, 7.406, 20.788], [0.885, 3.92, 24.507], [2.047, 5.685, 18.736], [7.273, 5.622, 18.787], [10.223, 3.689, 20.294], [3.37, 9.165, 22.745], [4.636, 7.375, 20.451], [9.394, 3.884, 17.312], [8.954, 2.225, 16.299], [8.621, 2.17, 22.745], [0.886, 0.418, 24.507], [7.507, 7.419, 23.035], [8.998, 0.522, 17.27], [3.694, 7.416, 24.559], [10.093, 9.168, 24.144], [5.885, 5.7, 20.387], [8.62, 9.171, 22.758], [3.366, 5.667, 22.744], [8.523, 0.246, 19.25], [0.848, 2.168, 22.551], [7.341, 4.006, 20.88], [7.29, 9.174, 18.808], [0.84, 5.671, 22.555], [3.372, 2.166, 22.75], [6.135, 3.923, 24.507], [5.991, 2.227, 20.334], [3.694, 0.415, 24.563], [5.857, 9.143, 20.347], [8.472, 7.952, 12.037], [1.678, 7.409, 20.899], [2.117, 0.354, 20.93], [7.508, 0.42, 23.041], [9.802, 8.87, 19.247], [8.619, 5.67, 22.754], [6.134, 7.413, 24.503], [8.402, 7.405, 18.7], [7.505, 3.92, 23.035], [3.651, 7.392, 18.558], [4.841, 2.167, 24.139], [9.75, 6.019, 19.406], [6.095, 2.173, 22.557], [7.116, 2.248, 15.752], [0.884, 7.419, 24.517], [6.095, 9.163, 22.55], [2.256, 3.916, 23.034], [2.257, 0.416, 23.036], [2.864, 8.655, 14.349], [6.136, 8.353, 14.834], [0.244, 9.446, 16.653], [9.198, 7.309, 16.88], [1.203, 4.169, 14.815], [2.47, 2.081, 14.968], [6.456, 6.003, 15.891], [0.724, 5.648, 16.556], [2.297, 1.915, 12.116], [2.082, 8.873, 18.671], [4.685, 5.589, 18.609], [3.683, 0.487, 17.991], [4.372, 3.809, 14.366], [6.516, 0.134, 14.63], [5.553, 3.96, 16.445], [8.466, 7.086, 14.136], [1.188, 10.354, 14.096], [1.666, 0.639, 16.737], [7.365, 0.36, 20.905], [3.253, 3.734, 16.936]]}, "structure_after_r2SCAN": {"cell_angstrom": [10.5, 10.5, 30.0], "elements": "Si O O O O O O Si O Si O O Si O Si Si O O O O O O O Si O Si Si Si O Si O O Si O Si O O O Si Si O O O O O O Si Si O O O O O O Si Si O O O O O Si Si O O O O Si O Si O Si Hf O O Hf O O Hf Hf Hf O O Hf O O Hf O O O O O O Hf Hf O O Hf O O O O O O O O Hf O O Hf O O Hf Hf O O Hf O O O O O O Hf O Hf O O O Hf O O O Hf Hf Hf Hf O O O O O Hf Hf La O La O O Ac O La O O O Ac O La La La O O O O", "tags": "11101010101011101001100101010110001111101001011000011100110100110100000121111222111222112121221211121112111222122122121122212111121221212121222211111111111111111111", "positions_angstrom": [[7.058, 4.266, 12.086], [2.402, 7.984, 12.195], [10.564, 1.079, 12.102], [4.388, 4.452, 6.316], [0.463, 5.94, 13.764], [7.135, 4.186, 6.249], [3.048, 2.077, 18.731], [8.097, 5.47, 6.625], [4.855, 1.191, 11.97], [2.338, 1.19, 6.06], [6.498, 1.438, 10.018], [5.652, 2.505, 7.694], [5.738, 7.893, 9.809], [5.536, 4.905, 11.916], [10.748, 0.342, 13.602], [0.326, 8.301, 8.686], [4.816, 6.378, 14.027], [5.387, 7.601, 8.294], [7.51, 8.94, 7.227], [7.067, 6.747, 10.003], [10.704, 1.648, 14.633], [2.685, 3.723, 8.028], [7.8, 0.941, 7.818], [0.954, 2.326, 11.53], [9.202, 10.196, 5.672], [6.46, 1.314, 11.64], [0.176, 9.542, 6.003], [1.42, 4.74, 13.303], [9.549, 5.746, 5.924], [3.529, 1.155, 11.083], [9.663, 9.777, 14.153], [5.148, 8.707, 6.032], [6.307, 1.23, 8.465], [0.181, 9.492, 7.617], [2.784, 8.558, 10.788], [6.978, 2.669, 12.336], [9.419, 8.255, 9.523], [2.938, 5.056, 12.702], [7.331, 5.214, 9.331], [5.132, 10.328, 6.288], [7.916, 4.999, 13.182], [1.743, 5.409, 6.088], [5.978, 4.854, 8.53], [0.661, 3.761, 12.202], [0.517, 6.892, 7.895], [3.582, 1.919, 9.653], [5.8, 6.932, 15.295], [0.481, 6.482, 6.321], [0.49, 7.967, 5.536], [2.345, 2.781, 5.603], [3.814, 0.568, 5.743], [4.333, 7.926, 10.538], [1.652, 8.398, 9.616], [5.638, 3.702, 20.403], [2.765, 4.144, 6.458], [6.256, 7.944, 6.963], [7.732, 4.327, 10.569], [6.844, 9.03, 10.17], [8.501, 5.274, 8.2], [3.068, 10.156, 10.808], [6.557, 0.323, 5.626], [7.849, 10.387, 6.556], [4.499, 4.977, 13.194], [7.194, 0.11, 12.333], [1.267, 0.123, 5.431], [1.051, 2.413, 9.88], [5.297, 0.058, 7.914], [2.272, 2.344, 8.774], [1.971, 1.234, 7.644], [5.749, 4.013, 7.14], [7.004, 6.656, 6.345], [8.184, 8.122, 10.55], [10.956, 1.973, 23.887], [5.796, 0.312, 20.042], [8.603, 2.035, 18.753], [1.716, 5.369, 20.199], [4.981, 0.322, 15.232], [4.558, 3.721, 24.314], [3.115, 7.22, 22.792], [5.706, 5.47, 23.88], [4.24, 3.725, 18.765], [4.697, 7.194, 16.447], [5.552, 8.745, 18.421], [10.954, 5.472, 23.896], [6.956, 5.471, 22.295], [6.998, 0.22, 24.261], [1.871, 1.932, 20.241], [2.994, 3.805, 20.65], [9.806, 7.223, 24.322], [2.102, 7.575, 15.534], [9.809, 0.229, 24.322], [11.108, 0.472, 19.768], [9.807, 3.72, 24.317], [5.704, 8.967, 23.886], [1.799, 9.072, 20.094], [1.705, 8.965, 22.31], [5.883, 2.413, 18.269], [9.423, 3.949, 19.025], [8.104, 7.203, 20.554], [1.749, 3.723, 24.26], [2.824, 5.455, 18.506], [8.062, 5.422, 18.563], [11.057, 3.51, 20.06], [4.233, 8.969, 22.498], [5.471, 7.16, 20.316], [10.161, 3.748, 17.108], [9.607, 2.07, 16.203], [9.485, 1.973, 22.498], [1.749, 0.222, 24.26], [8.371, 7.222, 22.789], [9.614, 0.291, 17.033], [4.557, 7.22, 24.313], [10.956, 8.971, 23.898], [6.693, 5.484, 20.164], [9.484, 8.974, 22.511], [4.23, 5.47, 22.497], [9.326, 0.023, 19.028], [1.712, 1.971, 22.305], [8.176, 3.808, 20.654], [8.057, 8.974, 18.588], [1.704, 5.475, 22.309], [4.236, 1.969, 22.504], [6.998, 3.727, 24.261], [6.831, 2.031, 20.072], [4.558, 0.218, 24.317], [6.65, 8.941, 20.126], [8.545, 7.832, 12.022], [2.562, 7.207, 20.63], [2.933, 0.151, 20.687], [8.372, 0.223, 22.794], [10.558, 8.678, 19.055], [9.483, 5.473, 22.508], [6.997, 7.217, 24.256], [9.156, 7.21, 18.53], [8.369, 3.723, 22.789], [4.363, 7.181, 18.488], [5.704, 1.97, 23.893], [10.574, 5.838, 19.147], [6.958, 1.977, 22.31], [7.816, 2.145, 15.544], [1.748, 7.222, 24.27], [6.959, 8.966, 22.304], [3.12, 3.72, 22.788], [3.121, 0.219, 22.79], [3.455, 8.588, 14.097], [6.481, 8.246, 14.654], [0.885, 9.297, 16.402], [9.863, 7.136, 16.66], [1.73, 4.002, 14.725], [3.098, 1.946, 14.803], [6.989, 5.935, 15.672], [1.358, 5.588, 16.389], [2.48, 1.96, 12.032], [2.826, 8.676, 18.44], [5.459, 5.398, 18.44], [4.439, 0.275, 17.765], [4.847, 3.731, 14.138], [7.165, -0.028, 14.559], [6.21, 3.793, 16.145], [8.857, 6.863, 14.095], [1.75, 10.263, 13.847], [2.357, 0.406, 16.536], [8.21, 0.191, 20.676], [4.027, 3.496, 16.743]]}, "run_times": ["melt and quench of 2 cells with the learned potential PET-MAD, 64 runs (164 atoms): 1,995 to 6,386 s each on 4 vCPUs (AMD EPYC, Intel Xeon).", "r²SCAN relaxation, 128 runs (164 atoms): 280 to 3,078 s each on 16 vCPUs (AMD EPYC, Intel Xeon).", "HSE06 single point, 4 runs (164 atoms): 790 to 1,304 s each on 16 vCPUs (AMD EPYC, Intel Xeon)."]}